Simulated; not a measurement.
{"formula": "Ti4Ni2O", "space_group": "Fd-3m", "property": "the elastic constants, and the bulk, shear and Young's moduli, in HSE06", "method": {"name": "small strains in HSE06, starting from the crystal as relaxed in HSE06", "program": "dft", "run_in": "HSE06", "in_general": "The crystal is relaxed in HSE06, with D3 dispersion if its ground state is in HSE06+D3 or has layers, chains or molecules, and strained slightly along each independent direction, in its magnetic order. Each cell's atoms are relaxed on a coarse k-mesh, and r²SCAN's change of stress on a fine one corrects for that, except in magnetic, correlated or nearly gapless insulators. The moduli are Hill's means at 0 K. The DFT code relaxes the crystal and each strained cell's atoms, and gives the stresses. Our own scripts combine them and fit the constants.", "caveats": ["Those differ slightly, which adds to the error of any difference between the runs, and can by itself fail a check."]}, "caution": "Some of these results are doubtful; see the notes after them.", "structure": {"origin_choice": 2, "cell": {"a": 11.272}, "sites": [["Ti", "16c", 0, 0, 0], ["Ti", "48f", 0.4422, 0.125, 0.125], ["Ni", "32e", 0.2068, 0.2068, 0.2068], ["O", "16d", 0.5, 0.5, 0.5]], "relaxed_in": "HSE06", "starting_structure": "a measured one from the Crystallography Open Database"}, "values": {"bulk_modulus_in_HSE06_in_GPa": 174, "shear_modulus_in_HSE06_in_GPa": 110, "Young's_modulus_in_HSE06_in_GPa": 272}, "notes_on_the_results": {"notes": ["The DFT code strained the relaxed crystal in HSE06. Its largest moment is 0.57 μB. Its stresses are corrected for a coarse k-mesh by runs of r²SCAN. r²SCAN has next to no gap there, so that correction is rough.", "Elastic constants in GPa (atoms relaxed under strains of about 2%): C₁₁ = 312, C₁₂ = 104, C₄₄ = 114.", "A polycrystal, by Hill's mean: bulk modulus 174 GPa, shear modulus 110 GPa, Young's modulus 272 GPa, Poisson's ratio 0.24.", "With 27 k-points on the coarse mesh in place of 16, the bulk and shear moduli are 173 and 109 GPa, and single strains' stiffnesses move by up to 1%.", "Held at the hybrid's lattice and not its own, and with its atoms relaxed, r²SCAN gives a bulk modulus of 173 GPa and a shear modulus of 100 GPa."], "on_the_method": {"caveats": ["The DFT code strained the relaxed crystal in HSE06. Its largest moment is 0.57 μB. Its stresses are corrected for a coarse k-mesh by runs of r²SCAN.", "r²SCAN has next to no gap there, so that correction is rough.", "With 27 k-points on the coarse mesh in place of 16, the bulk and shear moduli are 173 and 109 GPa, and single strains' stiffnesses move by up to 1%."]}}, "run_times": {"this_calculation": ["r²SCAN relaxation in a fixed cell for the elastic constants, with its SCF unconverged, 3 runs (28 atoms, 8×8×8 k-mesh, spin-polarised): 5.8 to 13 min each on 16 vCPUs, summing to 25 min.", "r²SCAN relaxation in a fixed cell for the elastic constants, 3 runs (28 atoms, 8×8×8 k-mesh, spin-polarised, 5 steps): 7.3 to 16 min each on 16 vCPUs, summing to 31 min.", "HSE06 relaxation in a fixed cell for the elastic constants, 2 runs (28 atoms, 16 k-points, spin-polarised): 4.5 min (3 steps) and 22 min (6 steps) on 32 vCPUs.", "HSE06 relaxation in a fixed cell for the elastic constants (28 atoms, 16 k-points, spin-polarised, 5 steps): 21 min on 16 vCPUs (AMD EPYC).", "r²SCAN single point for the elastic constants, 10 runs (28 atoms, spin-polarised): from 14 s (16 k-points) to 34 s (3×3×3 k-mesh) on 4 vCPUs (AMD EPYC), summing to 4.1 min.", "r²SCAN single point for the elastic constants, with its SCF unconverged, 2 runs (28 atoms, 8×8×8 k-mesh, spin-polarised): 5.4 to 19 min each on 16 vCPUs (Intel Xeon).", "r²SCAN single point for the elastic constants, 4 runs (28 atoms, 8×8×8 k-mesh, spin-polarised): 2.0 to 19 min each on 16 vCPUs (Intel Xeon), summing to 31 min.", "HSE06 single point for the elastic constants, 2 runs (28 atoms, 3×3×3 k-mesh, spin-polarised): 8.7 to 14 min each on 32 vCPUs.", "Together these used 62 vCPU-hours."]}}